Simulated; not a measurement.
{"formula": "Mg4Ag3Bi", "space_group": "R-3m", "property": "relaxed structure and formation energy", "method": {"name": "r²SCAN", "program": "dft", "known_error": "On alloys and other crystals with few anions or none in our tests, it missed measured formation enthalpies by 0.05 eV per atom and volumes by 1.5% on average. Its competing phases and elements may have used any of our builds. Put on one zero, their energies agreed within 0.13 meV per atom in nine of ten, but about one magnetic run in fifty ended in another state."}, "notes": ["A learned potential took the relaxation's first steps, and DFT finished it. No distortion of lower symmetry was looked for, except any that an order of spins or orbitals brings, so the crystal may be unstable against one.", "The values with spin–orbit coupling rest on a further run, with no atom moved. All the others leave it out.", "The hull is built from a list of measured and predicted phases of these elements, in the same method. Most of those were relaxed by a learned potential and then loosely by DFT, which in a few left the potential's cell as it was.", "In our tests the cohesive energies of 22 transition metals missed by 0.4 eV per atom on average, and a compound carries its elements' errors in proportion.", "Without spin–orbit coupling, which lowers free atoms of Tl, Pb, Bi and Po, the cohesive energy is too high.", "The states at the Fermi level are averaged over about 0.1 eV.", "A label such as Mg1 counts that element's sites, in the structure's order.", "The formation energy is relative to hcp Mg, fcc Ag and rhombohedral Bi.", "Our list of phases has no other structure of this formula, so none was compared."], "structure": {"cell": {"a": 4.705, "c": 25.769}, "sites": [["Mg", "6c", 0, 0, 0.1107], ["Mg", "6c", 0, 0, 0.3731], ["Ag", "3a", 0, 0, 0], ["Ag", "6c", 0, 0, 0.2664], ["Bi", "3b", 0, 0, 0.5]], "relaxed_in": "r²SCAN", "before_relaxation": {"source": "a calculated one from the Alexandria database", "space_group": "R-3m", "cell": {"a": 4.771, "c": 25.542}, "sites": [["Mg", "6c", 0, 0, 0.111], ["Mg", "6c", 0, 0, 0.3715], ["Ag", "3a", 0, 0, 0], ["Ag", "6c", 0, 0, 0.2617], ["Bi", "3b", 0, 0, 0.5]]}}, "values": {"formation_energy_eV_per_atom": -0.158, "energy_above_hull_meV_per_atom": 78, "cohesive_energy_eV_per_atom": 2.37, "band_gap_eV": 0.0, "states_at_fermi_level_per_eV_per_atom": 0.28, "unenhanced_sommerfeld_coefficient_mJ_per_K2_per_mol_of_atoms": 0.66, "density_g_per_cm3": 6.35, "volume_Å3_per_atom": 20.59, "magnetic_order": "none", "formation_energy_with_spin_orbit_eV_per_atom": -0.15, "band_gap_with_spin_orbit_eV": 0.0, "states_at_fermi_level_with_spin_orbit_per_eV_per_atom": 0.28, "dimensions_of_bonding": 3, "is_polar": false, "nearest_neighbours_Å": {"Mg–Ag": 2.75, "Mg–Bi": 3.08}, "neighbours": {"Mg1": "4 Ag (1 at 2.85 and 3 at 2.94 Å), 3 Bi at 3.08 Å and 3 Mg at 3.27 Å", "Mg2": "7 Ag (1 at 2.75, 3 at 2.81 and 3 at 2.90 Å), 1 Bi at 3.27 Å and 3 Mg at 3.27 Å", "Ag1": "8 Mg (2 at 2.85 and 6 at 2.90 Å) and 6 Ag at 3.22 Å", "Ag2": "7 Mg (1 at 2.75, 3 at 2.81 and 3 at 2.94 Å) and 3 Ag at 3.22 Å", "Bi": "8 Mg (6 at 3.08 and 2 at 3.27 Å)"}, "shortest_distances_of_other_pairs_Å": {"Ag–Bi": 3.74}, "lowest_mixture_of_other_formulas": [{"formula": "MgAg", "space_group": "Pm-3m", "share_of_atoms": 0.562, "formation_energy_eV_per_atom": -0.211, "structure_is_from": "the Materials Project"}, {"formula": "Mg3Bi2", "space_group": "Ia-3", "share_of_atoms": 0.312, "formation_energy_eV_per_atom": -0.324, "structure_is_from": "the Materials Project"}, {"formula": "MgAg3", "space_group": "Cmcm", "share_of_atoms": 0.125, "formation_energy_eV_per_atom": -0.13, "structure_is_by_analogy": true}], "energy_above_that_mixture_meV_per_atom": 78}, "notes_on_the_results": {"notes": ["No lower state came from starting with parallel spins."]}, "run_times": {"relaxation_and_ground_state": ["The learned potential PET-MAD, first guess at the structure, which DFT may not use (8 atoms): 15 s on 4 vCPUs (AMD EPYC).", "r²SCAN single point, 5 runs (8 atoms): from 8 s (242 k-points, light settings) to 20 s (242 k-points, spin-polarised, light settings) on 4 vCPUs (AMD EPYC), summing to 63 s.", "r²SCAN relaxation (8 atoms, 256 k-points, 5 steps): 20 s on 4 vCPUs (AMD EPYC).", "r²SCAN relaxation (8 atoms, 578 k-points, 4 steps): 12 s on 16 vCPUs (AMD EPYC).", "r²SCAN single point with band energies (8 atoms, 338 k-points, bands at 154 k-points): 9 s on 16 vCPUs (AMD EPYC).", "r²SCAN single point with density of states (8 atoms, 108 k-points, 864-point k-mesh for the density of states): 14 s on 4 vCPUs (AMD EPYC).", "r²SCAN+SOC single point with density of states (8 atoms, 108 k-points, 864-point k-mesh for the density of states): 12 s on 16 vCPUs (AMD EPYC).", "Together these used 16 vCPU-minutes."]}}